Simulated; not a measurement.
{"formula": "LaRuIrGe2", "space_group": "I-4m2", "property": "electric field gradients and quadrupole couplings", "method": {"name": "r²SCAN", "program": "dft", "known_error": "These runs use's own PAW data, which differ from the ground state's."}, "notes": ["The gradients are for atoms at rest. Vzz is the tensor's principal value of largest size. A coupling is the size of eQVzz/h, for the isotope's tabulated quadrupole moment Q (Stone, IAEA, INDC(NDS)-0833, 2021).", "Spin–orbit coupling is left out, which can move the gradients at and beside Ir. In our tests it moved some heavy elements' by next to nothing, and Bi's in Bi₂Se₃ by over half."], "caution": "Some of these results are doubtful; see the notes after them.", "structure": {"cell": {"a": 4.257, "c": 10.348}, "sites": [["La", "2a", 0, 0, 0], ["Ru", "2c", 0, 0.5, 0.25], ["Ir", "2d", 0, 0.5, 0.75], ["Ge", "4e", 0, 0, 0.3682]], "relaxed_in": "r²SCAN", "starting_structure": "a calculated one from the Materials Project"}, "values": {"sites": {"La": {"Vzz_1e21_V_per_m2": -12.4, "asymmetry": 0.0, "isotope": "139La", "quadrupole_coupling_size_MHz": 61.6, "highest_NQR_line_MHz": 13.2}, "Ru": {"Vzz_1e21_V_per_m2": -0.61, "asymmetry": 0.0, "isotope": "101Ru", "quadrupole_coupling_size_MHz": 6.81, "highest_NQR_line_MHz": 2.04}, "Ir": {"Vzz_1e21_V_per_m2": 6.78, "asymmetry": 0.0, "Vzz_axis": "along c", "isotope": "191Ir", "quadrupole_coupling_size_MHz": 134, "highest_NQR_line_MHz": 66.9}, "Ge": {"Vzz_1e21_V_per_m2": 6.73, "asymmetry": 0.33, "isotope": "73Ge", "quadrupole_coupling_size_MHz": 31.9, "highest_NQR_line_MHz": 5.27}}}, "ground_state": {"method": "r²SCAN", "program": "dft", "energy_above_hull_meV_per_atom": 0, "magnetic_order": "none"}, "notes_on_the_results": {"notes": ["By Löwdin's projections in the DFT code, Ir's d orbitals hold 8.07 electrons, and dxy + dx²−y² − (dxz + dyz)/2 − dz² is −0.14, with z along the axis of Vzz. These counts move charge from anions to cations, so they compare only between sites with like neighbours, and to about 0.03 electron. A positive imbalance makes Vzz more positive, but uneven p orbitals, which aren't counted, often outweigh it.", "The gradient at Ir is less sure than the known error says.", "At La, Ru and Ge, a coarser mesh of k-points may change the gradient by up to a quarter, or by 0.04 × 10²¹ V/m² where it is small."]}, "run_times": {"this_property": ["r²SCAN single point with electric field gradients (5 atoms, 4,608 k-points): 89 s on 4 vCPUs (Intel Xeon).", "r²SCAN single point with electric field gradients on a coarser k-mesh as a check (5 atoms, 1,944 k-points): 37 s on 4 vCPUs (Intel Xeon).", "r²SCAN single point (5 atoms, 972 k-points): 19 s on 4 vCPUs (AMD EPYC).", "Together these used 9.7 vCPU-minutes."]}}